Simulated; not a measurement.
{"material": "amorphous Tb₂O₃ on monolayer WS₂", "family": "amorphous insulators on monolayer channels", "design": {"channel": "WS2", "host": "Tb", "guest": null, "share": 0.3, "nitrogen": 0}, "what": "one periodic stack of amorphous Tb₂O₃ and monolayer WS₂, with two interfaces", "formula": "Tb42W12H8O67S24", "method": "A stack is periodic, with one perfect trigonal prismatic sheet of 12 formula units between the two faces of a film of the insulator. The film was melted and quenched alone by the learned potential PET-MAD, with every mass set to 25 u, and four hydrogens on each face, which extra anions balance (two H₂O in an oxide). Restraints kept it within 21 Å, the anions apart, and each hydrogen on an anion near its face. That potential, with D3's dispersion, laid the sheet on the film and set the stack's height. Then r²SCAN+rVV10 relaxed its atoms for up to about eight steps at Γ, and r²SCAN at one other k-point lined up the sheet and the film's middle by the potentials at their atoms. The insulator's edges are medians over 6 cells of the glass alone, which PET-MAD quenched and r²SCAN relaxed. They are from PBE0 with 1/ε∞ of exact exchange, in one snapshot of PET-MAD's zero-point and 300 K vibrations. The sheet is cut from the 2H crystal, as r²SCAN+rVV10 relaxes that. Its edges are the free sheet's in HSE06, each moved as spin–orbit coupling moves r²SCAN's. The code is our DFT code, but for the crystal, the spin–orbit shifts and the glass's ε∞, which are VASP's.", "check_against_measurements": {"summary": "This method failed its check, against 20 barriers for holes by photoemission on MoS₂ and WS₂ of one or more layers. A change of insulator was 1.31 eV off (root mean square), where 0.5 was allowed and predicting no change gives 1.28. The values were 1.0 eV off, and the worst, one each of TiO₂ and ZnO, 2.5 eV. Three changes of channel on silica were 0.95 eV off, against 0.57. Six conduction edges by internal photoemission were from 0.4 eV too low to 1.4 eV too high. These figures are from before hydrogen was tethered to the anions in the melt. The channel's gap, which the barrier for electrons subtracts, is unchecked, as are the density, the permittivity and the bonds.", "properties": {}}, "known_limit": "Where our DFT code holds a lanthanide's 4f shell in the core, it uses pslibrary's PAW files with an added f projector. That projector was set by agreement with VASP, so a repeat in VASP isn't wholly independent.", "caveats": ["The barriers rest on the dipoles of the film's faces, which the potential and the assumed amount of hydrogen set, and the standard errors leave that out. The potential feels no long-range field, and nothing keeps a film unpolarised. So a stack's barriers are for the film's middle, between faces whose own can differ by 2 eV. An insulator that is grown on a sheet may meet it quite differently, and its screening of the sheet's gap isn't included.", "A stack has a gap if r²SCAN gives it over 0.3 eV at its one k-point. The others are averaged in, and the mean is unsound if they are the majority.", "The learned potential treated Tb as Y. DFT has Tb with its 4f shell in the core, so the edges leave out any 4f levels.", "By our own rule, a cell is partly crystallised if its cations' strongest Bragg peak is over half a perfect crystal's. Glassy ones have 0.15 to 0.4 of it, and some lie between.", "The hybrid's gaps of these glasses can miss those of real films by about 2 eV either way. Silica's is 9.9 eV against a measured 8.9 (Afanas'ev and Stesmans, 2000).", "The quick quench leaves defects in some films, such as molecules of water, or silicon with under four anions."], "this_stack": {"electron_barrier_ev": 2.526, "hole_barrier_ev": 0.542, "r2scan_gap_at_one_k_point_ev": 1.843}, "mean_of_all_stacks": {"electron_barrier_ev": 2.764, "hole_barrier_ev": 0.304, "percent_with_a_gap": 100.0}, "partly_crystallised": false, "strongest_bragg_peak_of_the_cations": 0.369, "closest_pair_across_without_hydrogen": {"atoms": "S–O", "angstrom": 2.89}, "hydrogens_on_no_anion": 0, "oxygens_with_two_or_more_hydrogens": 0, "quench_ps": 14.4, "structure_from_learned_potential": {"lattice_angstrom": [[10.97, 0.0, 0.0], [-5.485, 9.5, 0.0], [0.0, 0.0, 24.265]], "sites_fractional": [["W", 0.1756, 0.6695, 0.0559], ["S", 0.8426, 0.3344, 0.9907], ["S", 0.8413, 0.3326, 0.1193], ["W", 0.3413, 0.0012, 0.056], ["S", 0.0081, 0.6674, 0.9909], ["S", 0.0078, 0.6679, 0.1195], ["W", 0.1756, 0.1683, 0.0553], ["S", 0.8416, 0.8343, 0.9909], ["S", 0.8422, 0.8346, 0.1192], ["W", 0.342, 0.5014, 0.0559], ["S", 0.0095, 0.1685, 0.9907], ["S", 0.0089, 0.1686, 0.1188], ["W", 0.5078, 0.8349, 0.0555], ["S", 0.1753, 0.5032, 0.9923], ["S", 0.1747, 0.5013, 0.12], ["W", 0.5074, 0.3329, 0.0554], ["S", 0.1757, 0.0014, 0.991], ["S", 0.1733, 0.0016, 0.1201], ["W", 0.6747, 0.6675, 0.0551], ["S", 0.3422, 0.3353, 0.991], ["S", 0.3418, 0.3347, 0.1199], ["W", 0.8422, 0.0017, 0.055], ["S", 0.5075, 0.6676, 0.9914], ["S", 0.5094, 0.669, 0.1198], ["W", 0.6748, 0.1679, 0.0549], ["S", 0.3416, 0.8354, 0.9913], ["S", 0.3422, 0.8353, 0.1205], ["W", 0.8424, 0.5002, 0.0553], ["S", 0.5072, 0.1669, 0.9909], ["S", 0.5091, 0.1681, 0.1196], ["W", 0.009, 0.8346, 0.055], ["S", 0.675, 0.4986, 0.9917], ["S", 0.6745, 0.5012, 0.119], ["W", 0.0086, 0.3347, 0.0552], ["S", 0.6752, 0.0019, 0.9908], ["S", 0.6751, 0.0016, 0.1192], ["Tb", 0.2044, 0.6581, 0.6641], ["Tb", 0.357, 0.6867, 0.3355], ["Tb", 0.4202, 0.2535, 0.5188], ["Tb", 0.0927, 0.8845, 0.538], ["O", 0.3905, 0.5015, 0.3489], ["Tb", 0.9801, 0.9239, 0.2486], ["O", 0.6817, 0.6875, 0.6555], ["O", 0.9971, 0.9122, 0.6222], ["O", 0.5385, 0.9786, 0.4797], ["Tb", 0.833, 0.3167, 0.6041], ["O", 0.2265, 0.8679, 0.6096], ["O", 0.5997, 0.8752, 0.8624], ["O", 0.3545, 0.7223, 0.5612], ["O", 0.4612, 0.1162, 0.6695], ["Tb", 0.7147, 0.5944, 0.4993], ["O", 0.6007, 0.4193, 0.3274], ["O", 0.906, 0.6663, 0.5505], ["O", 0.3336, 0.524, 0.6501], ["Tb", 0.19, 0.3425, 0.6022], ["O", 0.9247, 0.4656, 0.329], ["O", 0.0643, 0.4849, 0.5992], ["O", 0.5921, 0.8139, 0.3617], ["O", 0.7868, 0.8016, 0.2924], ["O", 0.8213, 0.6479, 0.4128], ["O", 0.7828, 0.1675, 0.2917], ["O", 0.7059, 0.8005, 0.5319], ["O", 0.8991, 0.0823, 0.8584], ["O", 0.1063, 0.2827, 0.3884], ["O", 0.7973, 0.2325, 0.6846], ["O", 0.2053, 0.4051, 0.5131], ["O", 0.0209, 0.0365, 0.5192], ["O", 0.5755, 0.6307, 0.4429], ["Tb", 0.075, 0.4866, 0.8221], ["O", 0.3767, 0.2332, 0.8503], ["O", 0.0136, 0.1783, 0.6458], ["Tb", 0.6674, 0.7499, 0.7372], ["Tb", 0.8265, 0.8593, 0.8619], ["Tb", 0.1297, 0.1637, 0.8558], ["O", 0.0123, 0.6651, 0.7029], ["O", 0.6282, 0.3613, 0.4742], ["Tb", 0.0542, 0.6153, 0.2646], ["O", 0.1252, 0.7493, 0.4724], ["O", 0.3474, 0.2867, 0.4349], ["Tb", 0.4161, 0.8023, 0.7955], ["Tb", 0.5263, 0.6858, 0.5946], ["O", 0.1401, 0.2411, 0.7754], ["O", 0.6056, 0.2102, 0.5646], ["Tb", 0.7076, 0.321, 0.2846], ["O", 0.8387, 0.492, 0.2267], ["O", 0.9129, 0.5521, 0.8178], ["O", 0.6707, 0.6279, 0.8836], ["O", 0.4656, 0.6295, 0.7782], ["Tb", 0.6461, 0.8677, 0.4513], ["Tb", 0.7193, 0.1243, 0.843], ["Tb", 0.6981, 0.4505, 0.8486], ["O", 0.3231, 0.6794, 0.4303], ["Tb", 0.5918, 0.0215, 0.6944], ["Tb", 0.0575, 0.7933, 0.7912], ["Tb", 0.3548, 0.4967, 0.4402], ["O", 0.9609, 0.4151, 0.4534], ["O", 0.3786, 0.2976, 0.7074], ["O", 0.759, 0.4491, 0.6477], ["O", 0.8205, 0.0886, 0.4314], ["O", 0.6237, 0.9363, 0.6141], ["O", 0.1788, 0.7423, 0.344], ["Tb", 0.3285, 0.8979, 0.435], ["O", 0.1631, 0.0837, 0.2904], ["Tb", 0.6741, 0.9404, 0.2851], ["O", 0.1079, 0.8234, 0.2412], ["O", 0.3048, 0.2161, 0.5969], ["Tb", 0.942, 0.1757, 0.7322], ["Tb", 0.447, 0.9621, 0.57], ["Tb", 0.9875, 0.6041, 0.4047], ["O", 0.4479, 0.8718, 0.2803], ["Tb", 0.5267, 0.3394, 0.6413], ["Tb", 0.7206, 0.2112, 0.4791], ["O", 0.8353, 0.7637, 0.784], ["O", 0.638, 0.3728, 0.7654], ["O", 0.2131, 0.9858, 0.7475], ["O", 0.047, 0.9313, 0.8589], ["O", 0.676, 0.2675, 0.8848], ["O", 0.4052, 0.8044, 0.7053], ["O", 0.3209, 0.0217, 0.5071], ["O", 0.1274, 0.4861, 0.7342], ["Tb", 0.3037, 0.9643, 0.2904], ["Tb", 0.9013, 0.2651, 0.3661], ["O", 0.5299, 0.0399, 0.7851], ["Tb", 0.8781, 0.6835, 0.6381], ["O", 0.362, 0.0612, 0.3727], ["O", 0.7401, 0.973, 0.7431], ["O", 0.4867, 0.1661, 0.2528], ["Tb", 0.2158, 0.0348, 0.6611], ["Tb", 0.6591, 0.638, 0.3543], ["O", 0.693, 0.232, 0.3875], ["O", 0.2071, 0.7184, 0.8226], ["Tb", 0.4262, 0.1686, 0.7671], ["O", 0.5283, 0.4792, 0.5608], ["Tb", 0.1527, 0.5827, 0.518], ["O", 0.8546, 0.0201, 0.221], ["O", 0.881, 0.2921, 0.7914], ["O", 0.1779, 0.3935, 0.8751], ["Tb", 0.531, 0.278, 0.3948], ["Tb", 0.8602, 0.9953, 0.5866], ["Tb", 0.3087, 0.4403, 0.7373], ["Tb", 0.8441, 0.4341, 0.7322], ["O", 0.2138, 0.5512, 0.2624], ["Tb", 0.0243, 0.2043, 0.4752], ["Tb", 0.2589, 0.2619, 0.3455], ["O", 0.8689, 0.1881, 0.5413], ["H", 0.2542, 0.5317, 0.2309], ["H", 0.8817, 0.1174, 0.2167], ["H", 0.8048, 0.5132, 0.1936], ["H", 0.4595, 0.1983, 0.2206], ["H", 0.2174, 0.4364, 0.91], ["H", 0.4152, 0.2034, 0.8799], ["H", 0.5595, 0.8385, 0.8981], ["H", 0.5839, 0.6059, 0.9015]]}, "structure_after_r2scan": {"lattice_angstrom": [[10.97, 0.0, 0.0], [-5.485, 9.5, 0.0], [0.0, 0.0, 24.265]], "sites_fractional": [["W", 0.1764, 0.6895, 0.0492], ["S", 0.8431, 0.3542, 0.983], ["S", 0.8433, 0.3542, 0.1126], ["W", 0.3431, 0.0222, 0.0496], ["S", 0.0102, 0.6884, 0.9833], ["S", 0.0082, 0.6877, 0.113], ["W", 0.1765, 0.1888, 0.0493], ["S", 0.8418, 0.8547, 0.9834], ["S", 0.8429, 0.8541, 0.113], ["W", 0.3426, 0.5222, 0.0497], ["S", 0.0109, 0.1883, 0.9841], ["S", 0.0097, 0.1893, 0.1132], ["W", 0.5092, 0.8558, 0.0495], ["S", 0.1772, 0.5242, 0.9846], ["S", 0.175, 0.5218, 0.114], ["W", 0.5097, 0.3543, 0.0491], ["S", 0.1767, 0.0224, 0.9842], ["S", 0.1744, 0.0208, 0.1139], ["W", 0.6766, 0.6878, 0.0485], ["S", 0.3434, 0.3561, 0.9848], ["S", 0.3432, 0.3551, 0.1141], ["W", 0.8436, 0.0218, 0.0488], ["S", 0.5087, 0.6881, 0.9851], ["S", 0.5106, 0.6892, 0.1139], ["W", 0.6756, 0.1887, 0.0486], ["S", 0.3431, 0.8561, 0.9844], ["S", 0.3428, 0.8555, 0.1144], ["W", 0.8433, 0.5209, 0.0481], ["S", 0.5081, 0.1877, 0.9842], ["S", 0.5102, 0.1888, 0.114], ["W", 0.0087, 0.8544, 0.0481], ["S", 0.676, 0.52, 0.9841], ["S", 0.6774, 0.5214, 0.1133], ["W", 0.0102, 0.3553, 0.0482], ["S", 0.6767, 0.023, 0.9846], ["S", 0.677, 0.0227, 0.1136], ["Tb", 0.2069, 0.6494, 0.6692], ["Tb", 0.3624, 0.6723, 0.341], ["Tb", 0.438, 0.2485, 0.5271], ["Tb", 0.1034, 0.8772, 0.5438], ["O", 0.4017, 0.4928, 0.3575], ["Tb", 0.9913, 0.9241, 0.2517], ["O", 0.6476, 0.6198, 0.6542], ["O", 0.0007, 0.9072, 0.628], ["O", 0.5446, 0.9694, 0.4801], ["Tb", 0.8398, 0.2959, 0.6093], ["O", 0.2434, 0.8684, 0.6156], ["O", 0.5816, 0.8827, 0.8693], ["O", 0.3564, 0.7111, 0.562], ["O", 0.4659, 0.1219, 0.6798], ["Tb", 0.7282, 0.5924, 0.4976], ["O", 0.5941, 0.4007, 0.3279], ["O", 0.9121, 0.6634, 0.5545], ["O", 0.3353, 0.5167, 0.661], ["Tb", 0.1943, 0.3394, 0.6085], ["O", 0.934, 0.4561, 0.329], ["O", 0.0701, 0.4777, 0.6045], ["O", 0.5963, 0.8082, 0.3609], ["O", 0.7936, 0.7975, 0.2933], ["O", 0.8248, 0.629, 0.4105], ["O", 0.7868, 0.154, 0.2909], ["O", 0.7126, 0.7981, 0.5335], ["O", 0.8812, 0.0916, 0.8686], ["O", 0.1078, 0.259, 0.3886], ["O", 0.7836, 0.2165, 0.6914], ["O", 0.2034, 0.3962, 0.5187], ["O", 0.0337, 0.029, 0.523], ["O", 0.6005, 0.6403, 0.4404], ["Tb", 0.0574, 0.4813, 0.8291], ["O", 0.353, 0.2418, 0.8532], ["O", 0.9989, 0.1805, 0.6476], ["Tb", 0.6211, 0.7289, 0.7256], ["Tb", 0.7875, 0.8663, 0.8411], ["Tb", 0.1065, 0.1512, 0.8618], ["O", 0.0128, 0.6582, 0.705], ["O", 0.6427, 0.3578, 0.4791], ["Tb", 0.0648, 0.6081, 0.2656], ["O", 0.1274, 0.7412, 0.4749], ["O", 0.3543, 0.2782, 0.4432], ["Tb", 0.4035, 0.7924, 0.8045], ["Tb", 0.527, 0.672, 0.5903], ["O", 0.1159, 0.2164, 0.7801], ["O", 0.6178, 0.1877, 0.5655], ["Tb", 0.7131, 0.3106, 0.2868], ["O", 0.8456, 0.4855, 0.2272], ["O", 0.8963, 0.5479, 0.8168], ["O", 0.6545, 0.6515, 0.8842], ["O", 0.4649, 0.6179, 0.7902], ["Tb", 0.6596, 0.8678, 0.4499], ["Tb", 0.701, 0.1348, 0.8489], ["Tb", 0.6813, 0.4881, 0.8335], ["O", 0.3253, 0.6654, 0.4341], ["Tb", 0.5798, 0.013, 0.7008], ["Tb", 0.0383, 0.7826, 0.79], ["Tb", 0.3818, 0.4952, 0.4545], ["O", 0.968, 0.4054, 0.4543], ["O", 0.3509, 0.2759, 0.7179], ["O", 0.7671, 0.4365, 0.6467], ["O", 0.8309, 0.0843, 0.4322], ["O", 0.6301, 0.9093, 0.6264], ["O", 0.1856, 0.7351, 0.3453], ["Tb", 0.3323, 0.8887, 0.4373], ["O", 0.1789, 0.0819, 0.2912], ["Tb", 0.6747, 0.9268, 0.2829], ["O", 0.1136, 0.8173, 0.2413], ["O", 0.3258, 0.2287, 0.6057], ["Tb", 0.9247, 0.1583, 0.7366], ["Tb", 0.4561, 0.9508, 0.5699], ["Tb", 0.9971, 0.5935, 0.405], ["O", 0.4478, 0.8565, 0.2805], ["Tb", 0.5347, 0.3551, 0.6626], ["Tb", 0.7346, 0.2068, 0.4809], ["O", 0.7907, 0.723, 0.7731], ["O", 0.6245, 0.3809, 0.7524], ["O", 0.2172, 0.9737, 0.7526], ["O", 0.0067, 0.9211, 0.8496], ["O", 0.6318, 0.2847, 0.8691], ["O", 0.4143, 0.7865, 0.7147], ["O", 0.33, 0.0125, 0.511], ["O", 0.1169, 0.4792, 0.742], ["Tb", 0.3111, 0.9557, 0.2918], ["Tb", 0.9109, 0.2536, 0.3653], ["O", 0.5213, 0.0287, 0.7898], ["Tb", 0.8734, 0.6728, 0.642], ["O", 0.3652, 0.0558, 0.3753], ["O", 0.7316, 0.9522, 0.7579], ["O", 0.4949, 0.1537, 0.2506], ["Tb", 0.2273, 0.0363, 0.667], ["Tb", 0.662, 0.6266, 0.3538], ["O", 0.7034, 0.2288, 0.3869], ["O", 0.189, 0.7122, 0.8267], ["Tb", 0.419, 0.1623, 0.7776], ["O", 0.5085, 0.4873, 0.5403], ["Tb", 0.149, 0.5686, 0.5205], ["O", 0.861, 0.0104, 0.2157], ["O", 0.868, 0.2846, 0.7953], ["O", 0.1904, 0.4036, 0.8698], ["Tb", 0.539, 0.2707, 0.3994], ["Tb", 0.8667, 0.9881, 0.5876], ["Tb", 0.2907, 0.4237, 0.7508], ["Tb", 0.8444, 0.4279, 0.7324], ["O", 0.2196, 0.5357, 0.266], ["Tb", 0.0396, 0.1975, 0.4767], ["Tb", 0.2754, 0.2542, 0.3518], ["O", 0.8767, 0.1755, 0.5413], ["H", 0.2629, 0.5125, 0.2366], ["H", 0.8852, 0.1077, 0.2156], ["H", 0.8094, 0.5159, 0.1974], ["H", 0.4535, 0.2058, 0.2353], ["H", 0.2758, 0.4538, 0.8907], ["H", 0.4243, 0.2464, 0.8784], ["H", 0.5693, 0.8494, 0.9068], ["H", 0.5587, 0.6266, 0.8747]]}, "definitions": "The barrier for holes is the channel's valence edge less the insulator's, and that for electrons is the insulator's conduction edge less the channel's. By our own rule, the glass's valence edge passes over one filled level for every 20 anions, which in oxides usually puts it 0.2 to 0.7 eV under the highest, and with nitrogen can put it further. Its conduction edge passes over up to as many empty levels that are spread over fewer than ten atoms.", "run_times": ["r²SCAN and HSE06 on the channel in our DFT code, 2 runs (3 to 12 atoms): 22 to 28 s each on 16 vCPUs (AMD EPYC, Intel Xeon).", "melt, quench and vibrations of the glass with PET-MAD, 6 runs (95 atoms): 2,027 to 2,539 s each on 4 vCPUs (AMD EPYC).", "r²SCAN relaxation of the glass in our DFT code, 6 runs (95 atoms): 109 to 561 s each on 16 vCPUs (AMD EPYC, Intel Xeon).", "levels of the glass in our DFT code, once with HSE06 and twice with dielectric-dependent PBE0, 6 runs (95 atoms): 208 to 405 s each on 16 vCPUs (AMD EPYC).", "melt and quench of the film with PET-MAD, 16 runs (117 atoms): 1,512 to 6,710 s each on 4 vCPUs (AMD EPYC).", "relaxation of the sheet on the film with PET-MAD and D3, 16 runs (153 atoms): 226 to 657 s each on 4 vCPUs (AMD EPYC, Intel Xeon).", "r²SCAN+rVV10 relaxation of the stack in our DFT code, 16 runs (153 atoms): 69 to 399 s each on 16 vCPUs (AMD EPYC, Intel Xeon)."]}